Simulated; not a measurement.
{"formula": "IrPSe", "space_group": "Pmn2_1", "property": "effective masses", "method": {"name": "r²SCAN without spin–orbit coupling or phonons, as the bare bands' conductivity masses, averaged over each edge's carriers at 300 K", "program": "Our DFT code and BoltzTraP2 26.3.1", "known_error": "In our tests against HSE06 with spin–orbit coupling, r²SCAN's mean masses were 8% off for the electrons of 12 semiconductors and 13% off for the holes of nine, which were mostly too light."}, "notes": ["A carrier's mass is the harmonic mean over directions.", "The distance to the next band is the least at one k-point, among the states within 0.1 eV of the edge.", "Spin–orbit coupling on its heavy atoms can change the masses markedly.", "Coordinates of k are in the reciprocal axes of the conventional cell."], "caution": "The crystal's structure or ground state is in some doubt; see the notes after the results.", "structure": {"cell": {"a": 3.687, "b": 4.769, "c": 5.824}, "sites": [["Ir", "2a", 0, 0.2242, 0], ["P", "2a", 0, 0.0421, 0.3725], ["Se", "2a", 0, 0.4426, 0.6112]], "relaxed_in": "r²SCAN", "starting_structure": "a calculated one from the Alexandria database"}, "values": {"electron_mass_mₑ": 0.6, "electron_masses_by_direction_mₑ": {"along c": 0.45, "along b": 0.65, "along a": 0.78}, "electron_density_of_states_mass_mₑ": 1.3, "effective_density_of_conduction_states_at_300_K_per_cm3": 3.5e+19, "conduction_bottom_at": "zone-boundary point k = (0.5, 0, 0.5)", "distance_to_the_next_conduction_band_eV": 0.0, "hole_mass_mₑ": 0.38, "hole_masses_by_direction_mₑ": {"along b": 0.25, "along a": 0.35, "along c": 0.86}, "hole_density_of_states_mass_mₑ": 0.65, "effective_density_of_valence_states_at_300_K_per_cm3": 1.3e+19, "valence_top_at": "near k = (0, 0.41, 0)", "distance_to_the_next_valence_band_eV": 0.31}, "ground_state": {"method": "r²SCAN", "program": "our DFT code", "energy_above_hull_meV_per_atom": 48, "magnetic_order": "none"}, "repeats": [{"of": "a calculation of effective masses", "report": ["Carrier masses, on the structure that our DFT code relaxed, by BoltzTraP2 on VASP's bands in r²SCAN without spin–orbit coupling, whose gap is 1.02 eV. They are averaged over the carriers in all of a band edge's valleys at 300 K, with one relaxation time. Below, k is in the reciprocal axes of the conventional cell.", "Electrons, whose edge lies at the zone-boundary point k = (0.5, 0, 0.5): 0.45 mₑ along c, 0.66 along b and 0.78 along a, with a harmonic mean of 0.60. Their density-of-states mass, with all bands and valleys, is 1.25 mₑ. Two bands meet at the edge, to within 5 meV.", "Holes, whose edge lies at a point near k = (0, 0.4, 0): 0.25 mₑ along b, 0.35 along a and 0.87 along c, with a harmonic mean of 0.38. Their density-of-states mass, with all bands and valleys, is 0.65 mₑ. At the edge's own wavevector, the next band lies 0.77 eV lower. Among the states within 0.1 eV of the edge, that vertical distance falls to about 0.31 eV.", "Each run chooses its own uniform k-mesh, which here has 480 points, so part of any difference from another run may be the mesh's."], "run_times": {"this_calculation": ["BoltzTraP2, band interpolation and Boltzmann transport (6 atoms, 4 bands, 628 irreducible k-points): 43 s on 4 vCPUs (AMD EPYC)."]}}], "notes_on_the_results": {"notes": ["Two bands meet at the conduction bottom, to within 5 meV.", "The remaining notes are on the crystal's structure and ground state.", "The crystal lies 48 meV per atom above another structure of this formula, one from our own calculations in space group Pca2_1.", "At its size, the gap in r²SCAN is typically 20 to 40% too narrow, by our tests, and can be under half the real one."]}, "run_times": {"this_property": ["Our DFT code, r²SCAN single point with band energies, 7 runs (6 atoms, 90 k-points): from 10 s (bands at 1 k-point) to 31 s (bands at 320 k-points) on 4 vCPUs (Intel Xeon), summing to 2.6 min.", "BoltzTraP2, band interpolation and Boltzmann transport (6 atoms, 4 bands, 628 irreducible k-points): 38 s on 4 vCPUs (AMD EPYC).", "Together these used 13 vCPU-minutes."]}}